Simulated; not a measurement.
{"series": "CCHCH2CCCH2CHC*, on the clean faces of conductors", "what_changes": "the face", "about": "These values are gathered from the members' own records, and the series may have further members that aren't given here. A pair of members is compared in the methods that have both. The methods disagree on it if two put it in opposite orders, each by more than any stated margin, and it's otherwise too close to tell if one is within that margin. Signs are counted likewise. A percentage is null where the mean size is within the margin. Agreement between methods doesn't show that they're right.", "quantities": [{"quantity": "the energy of 8 CH4(g) → CCHCH2CCCH2CHC* + 13 H2(g), in eV", "methods_and_checks": ["Plane-wave PAW DFT. rev-vdW-DF2 made the structures and vibrations, from starts that learned potentials proposed, and r²SCAN+rVV10, optB88-vdW and RPBE are single points on those structures. optB88-vdW is close kin to rev-vdW-DF2, so their agreement shows little, and RPBE has no dispersion, so it binds large fragments too weakly. A star marks what is adsorbed. Each fragment is alone in its cell on a clean face, where a film that grows is crowded and rough. Energies are electronic, with no zero-point energy unless they say so. Against 9 binding energies of H, O and small molecules on Ru, Rh and Ir, derived from measurements, the mean absolute error was 0.33 eV (29% of the mean size) in rev-vdW-DF2, 0.49 (43%) in r²SCAN+rVV10, 0.33 (29%) in optB88-vdW and 0.29 (25%) in RPBE. In rev-vdW-DF2, all of them were too strong. RPBE's error is mostly that of NH₃ and two alkanes, which it binds too weakly or not at all. In rev-vdW-DF2, 7 differences between them of over 0.2 eV (0.61 on average) were 25% off, and 100% had the right sign. So rev-vdW-DF2 missed our pass mark (0.2 eV and 25%, with differences under 50% off and 85% right in sign). Trends between faces are barely tested. No measured case had a halogen, a precursor or a large ligand, or was on Mo or a compound."], "members": [{"member": "Ir(211)", "rev-vdW-DF2": 7.06, "r²SCAN+rVV10": 7.7, "optB88-vdW": 7.42, "RPBE": 10.32}, {"member": "Rh(211)", "rev-vdW-DF2": 7.17, "r²SCAN+rVV10": 7.93, "optB88-vdW": 7.48, "RPBE": 10.51}], "agreement": {"margin": 0.05, "all methods but RPBE": {"on_each_member's_sign": {"agree": 2, "disagree": 0}, "on_each_pair's_order": {"agree": 1, "disagree": 0}}, "all methods": {"on_each_member's_sign": {"agree": 2, "disagree": 0}, "on_each_pair's_order": {"agree": 1, "disagree": 0}}, "r²SCAN+rVV10 against rev-vdW-DF2": {"on_each_member's_sign": {"agree": 2, "disagree": 0}, "on_each_pair's_order": {"agree": 1, "disagree": 0}, "mean_difference": 0.7, "mean_absolute_difference_as_percent_of_the_mean_size": 9.8, "mean_absolute_difference_in_changes_between_members_as_percent_of_their_mean_size": 109.1}, "optB88-vdW against rev-vdW-DF2": {"on_each_member's_sign": {"agree": 2, "disagree": 0}, "on_each_pair's_order": {"agree": 1, "disagree": 0}, "mean_difference": 0.335, "mean_absolute_difference_as_percent_of_the_mean_size": 4.7, "mean_absolute_difference_in_changes_between_members_as_percent_of_their_mean_size": 45.5}, "RPBE against rev-vdW-DF2": {"on_each_member's_sign": {"agree": 2, "disagree": 0}, "on_each_pair's_order": {"agree": 1, "disagree": 0}, "mean_difference": 3.3, "mean_absolute_difference_as_percent_of_the_mean_size": 46.4, "mean_absolute_difference_in_changes_between_members_as_percent_of_their_mean_size": 72.7}}}]}